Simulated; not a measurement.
{"formula": "LaIr2B2", "space_group": "Fddd", "property": "phonon spectrum", "method": {"name": "harmonic phonons by finite displacements in r²SCAN", "program": "The DFT code for the forces and phonopy 4.13 for the interpolation, with our own scripts for the force constants and sums", "known_error": "In our tests on crystals that r²SCAN makes metals without moments, the entropy at 298 K was typically 2% from the measured one and at worst 13% too low (13 crystals), the highest optical frequency at Γ, without any longitudinal shift, typically 4% and at worst 14% (14), and the zone's boundary wasn't tested."}, "notes": ["The force constants are from frozen waves at 5 distinct wavevectors, on a superlattice that is at least 11 Å across.", "The electrons are smeared by 0.15 eV, which weakens any anomaly that comes from the Fermi surface.", "The sums over the modes are given whether or not the crystal survives to each temperature, and leave out anharmonicity, thermal expansion and the electrons' part.", "The k-points can move a metal's low modes far: in our tests a denser mesh raised one by half in one metal, and made a large imaginary one real in another.", "An instability that the Fermi surface causes between the calculated wavevectors could be missed, as could a weak one to a uniform strain.", "The Debye temperature is that of a Debye spectrum with the same mean frequency, and can lie far from the usual one, which rests on the sound waves.", "The dispersion's lines are in the reciprocal axes of the conventional cell, and run from Γ up to the wave that doubles the primitive cell. A point with * is interpolated, which is least sure for the lowest branches, and can make a real mode imaginary.", "Wavevectors q are in the reciprocal axes of the conventional cell.", "The values leave out spin–orbit coupling."], "values": {"has_imaginary_modes": false, "highest_frequency_cm-1": 782, "optical_frequencies_at_gamma_cm-1": [83, 101, 102, 105, 109, 118, 123, 125, 143, 147, 161, 177, 180, 189, 203, 325, 340, 359, 411, 479, 486, 537, 539, 632, 669, 690, 782], "frequencies_at_zone_boundary_cm-1": {"q = (1, 0, 0)": [54, 54, 102, 102, 111, 111, 112, 112, 126, 126, 132, 132, 162, 162, 165, 165, 177, 177, 301, 301, 405, 405, 490, 490, 511, 511, 681, 681, 708, 708], "q = (1/2, 1/2, 1/2)": [54, 65, 68, 79, 87, 105, 108, 117, 124, 131, 134, 134, 147, 156, 157, 163, 189, 198, 319, 346, 366, 385, 485, 494, 525, 526, 646, 688, 696, 738], "q = (0, 1, 0)": [63, 63, 78, 78, 82, 82, 110, 110, 134, 134, 142, 142, 162, 162, 169, 169, 188, 188, 308, 308, 414, 414, 476, 476, 521, 521, 646, 646, 732, 732], "q = (0, 0, 1)": [63, 63, 88, 88, 93, 93, 104, 104, 124, 124, 131, 131, 147, 147, 158, 158, 196, 196, 333, 333, 368, 368, 487, 487, 526, 526, 677, 677, 720, 720]}, "dispersion_cm-1": {"(ζ, 0, 0)": {"ζ = 0": [0, 0, 0, 83, 101, 102, 105, 109, 118, 123, 125, 143, 147, 161, 177, 180, 189, 203, 325, 340, 359, 411, 479, 486, 537, 539, 632, 669, 690, 782], "ζ = 1/2*": [44, 63, 69, 76, 95, 98, 116, 120, 121, 124, 135, 135, 137, 154, 157, 174, 190, 199, 310, 360, 366, 383, 484, 496, 526, 528, 640, 685, 700, 744], "ζ = 1": [54, 54, 102, 102, 111, 111, 112, 112, 126, 126, 132, 132, 162, 162, 165, 165, 177, 177, 301, 301, 405, 405, 490, 490, 511, 511, 681, 681, 708, 708]}, "(0, ζ, 0)": {"ζ = 0": [0, 0, 0, 83, 101, 102, 105, 109, 118, 123, 125, 143, 147, 161, 177, 180, 189, 203, 325, 340, 359, 411, 479, 486, 537, 539, 632, 669, 690, 782], "ζ = 1/2*": [38, 40, 74, 88, 90, 98, 109, 109, 115, 124, 132, 144, 149, 159, 176, 182, 190, 194, 311, 320, 394, 414, 480, 481, 528, 530, 635, 661, 702, 767], "ζ = 1": [63, 63, 78, 78, 82, 82, 110, 110, 134, 134, 142, 142, 162, 162, 169, 169, 188, 188, 308, 308, 414, 414, 476, 476, 521, 521, 646, 646, 732, 732]}, "(0, 0, ζ)": {"ζ = 0": [0, 0, 0, 83, 101, 102, 105, 109, 118, 123, 125, 143, 147, 161, 177, 180, 189, 203, 325, 340, 359, 411, 479, 486, 537, 539, 632, 669, 690, 782], "ζ = 1/2*": [31, 51, 66, 92, 96, 99, 102, 112, 117, 119, 127, 130, 149, 152, 169, 179, 188, 201, 326, 346, 350, 397, 483, 487, 532, 532, 662, 671, 686, 765], "ζ = 1": [63, 63, 88, 88, 93, 93, 104, 104, 124, 124, 131, 131, 147, 147, 158, 158, 196, 196, 333, 333, 368, 368, 487, 487, 526, 526, 677, 677, 720, 720]}}, "density_of_states": {"bin_width_cm-1": 40, "percent_of_modes": [1, 9, 19, 18, 13, 0, 0, 3, 4, 5, 1, 0, 7, 6, 0, 0, 5, 5, 3, 0]}, "mean_frequency_cm-1": 281, "mean_frequency_by_element_cm-1": {"La": 102, "Ir": 142, "B": 510}, "debye_temperature_of_the_mean_frequency_K": 540, "widest_gap_cm-1": 93, "branch_groups": [{"branches": 18, "range_cm-1": [0, 203], "kinetic_energy_percent": {"Ir": 65, "La": 33}}, {"branches": 4, "range_cm-1": [295, 416], "kinetic_energy_percent": {"B": 97}}, {"branches": 2, "range_cm-1": [476, 497], "kinetic_energy_percent": {"B": 98}}, {"branches": 2, "range_cm-1": [511, 539], "kinetic_energy_percent": {"B": 99}}, {"branches": 4, "range_cm-1": [632, 782], "kinetic_energy_percent": {"B": 98}}], "zero_point_energy_meV_per_atom": 52.3, "vibrational_free_energy_meV_per_atom": {"50 K": 52, "100 K": 49, "200 K": 33, "298 K": 9, "600 K": -104, "1000 K": -310}, "vibrational_entropy_J_per_K_mol_atoms": {"50 K": 3.1, "100 K": 9.5, "200 K": 19.8, "298 K": 27.5, "600 K": 43.1, "1000 K": 55.4}, "isochoric_heat_capacity_J_per_K_mol_atoms": {"50 K": 6.2, "100 K": 12.1, "200 K": 17.7, "298 K": 20.6, "600 K": 23.6, "1000 K": 24.4}, "isochoric_specific_heat_at_298_K_J_per_g_K": 0.189, "mean_on_site_force_constant_N_per_m": {"La": 95, "Ir": 279, "B": 180}, "rms_displacement_along_one_axis_at_298_K_Å": {"La": 0.086, "Ir": 0.062, "B": 0.083}, "rms_displacement_along_one_axis_at_0_K_Å": {"La": 0.037, "Ir": 0.027, "B": 0.06}, "rms_displacement_by_axis_at_298_K_Å": {"La": {"a": 0.08, "b": 0.079, "c": 0.098}, "Ir": {"a": 0.062, "b": 0.061, "c": 0.062}, "B": {"a": 0.092, "b": 0.077, "c": 0.08}}}, "measured": ["Measured: Debye temperature 274 K (ceramic, calorimetric, specific heat)."], "structure": {"origin_choice": 2, "cell": {"a": 6.117, "b": 9.429, "c": 10.633}, "sites": [["La", "8a", 0.125, 0.125, 0.125], ["Ir", "16g", 0.125, 0.125, 0.4944], ["B", "16f", 0.125, 0.4481, 0.125]], "relaxed_in": "r²SCAN", "starting_structure": "a calculated one from the Open Quantum Materials Database"}, "ground_state": {"method": "r²SCAN", "program": "dft", "energy_above_hull_meV_per_atom": 0, "magnetic_order": "none"}, "notes_on_the_results": {"notes": ["The zone's boundary is listed only where a wave doubles the cell. The softest mode there has 78% of its kinetic energy on La and 18% on Ir. La moves furthest."]}, "run_times": {"this_property": ["r²SCAN single point (10 atoms, 576 k-points): 35 s on 4 vCPUs (AMD EPYC).", "r²SCAN single point, 40 runs: from 20 s (10 atoms, 576 k-points) to 61 s (20 atoms, 288 k-points) on 16 vCPUs, summing to 28 min.", "phonopy, phonon spectrum and thermal properties from given force constants (10 atoms): 1 s on 4 vCPUs (AMD EPYC).", "phonopy, phonon density of states from given force constants (10 atoms): 1 s on 4 vCPUs (AMD EPYC).", "phonopy, phonon dispersion from given force constants (10 atoms): 1 s on 4 vCPUs (AMD EPYC).", "Together these used 7.5 vCPU-hours."]}}